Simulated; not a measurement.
{"formula": "VNi12Ga3", "space_group": "P4/mmm", "property": "electric field gradients and quadrupole couplings", "method": {"name": "r²SCAN", "program": "our DFT code", "known_error": "In our tests on 74 crystals, none a known magnet or with a U, 83 quadrupole couplings lay typically 10% from the measured ones, but small ones can be far off, and in four salts with nearly degenerate d orbitals Fe's Mössbauer splittings were mostly 1.6 to 3 times too large."}, "notes": ["The gradients are for atoms at rest. Vzz is the tensor's principal value of largest size. A coupling is the size of eQVzz/h, for the isotope's tabulated quadrupole moment Q (Stone, IAEA, INDC(NDS)-0833, 2021). A site's number counts its element's sites in the structure's order.", "The gradients are those of the magnetic state, whose order, uneven filling of the orbitals or slight distortion can give a site a gradient or an asymmetry that the structure's symmetry forbids. Where it makes a site's atoms differ, the largest is given. An NQR line leaves out the hyperfine field of that order, which would split it."], "caution": "Some of these results are doubtful; see the notes after them.", "values": {"sites": {"V": {"Vzz_1e21_V_per_m2": 0.96, "asymmetry": 0.0, "isotope": "51V", "quadrupole_coupling_size_MHz": 1.21, "highest_NQR_line_MHz": 0.259}, "Ni1": {"Vzz_1e21_V_per_m2": -4.19, "asymmetry": 0.0, "isotope": "61Ni", "quadrupole_coupling_size_MHz": 16.4, "highest_NQR_line_MHz": 8.21}, "Ni2": {"Vzz_1e21_V_per_m2": -1.04, "asymmetry": 0.0, "isotope": "61Ni", "quadrupole_coupling_size_MHz": 4.09, "highest_NQR_line_MHz": 2.05}, "Ni3": {"Vzz_1e21_V_per_m2": -2.69, "asymmetry": 0.0, "isotope": "61Ni", "quadrupole_coupling_size_MHz": 10.6, "highest_NQR_line_MHz": 5.28}, "Ni4": {"Vzz_1e21_V_per_m2": -3.48, "asymmetry": 0.15, "isotope": "61Ni", "quadrupole_coupling_size_MHz": 13.6, "highest_NQR_line_MHz": 6.84}, "Ni5": {"Vzz_1e21_V_per_m2": -2.1, "asymmetry": 0.25, "isotope": "61Ni", "quadrupole_coupling_size_MHz": 8.24, "highest_NQR_line_MHz": 4.16}, "Ga1": {"Vzz_1e21_V_per_m2": -0.03}, "Ga2": {"Vzz_1e21_V_per_m2": 0.26, "asymmetry": 0.0, "Vzz_axis": "along c", "isotope": "69Ga", "quadrupole_coupling_size_MHz": 1.06, "highest_NQR_line_MHz": 0.53}}}, "structure": {"cell": {"a": 3.534, "c": 14.089}, "sites": [["V", "1a", 0, 0, 0], ["Ni", "1c", 0.5, 0.5, 0], ["Ni", "1d", 0.5, 0.5, 0.5], ["Ni", "2h", 0.5, 0.5, 0.2482], ["Ni", "4i", 0, 0.5, 0.1214], ["Ni", "4i", 0, 0.5, 0.3746], ["Ga", "1b", 0, 0, 0.5], ["Ga", "2g", 0, 0, 0.2504]], "relaxed_in": "r²SCAN", "starting_structure": "a calculated one, made by putting other elements into a structure from the Materials Project or the Crystallography Open Database and relaxing it with the learned potential PET-OMat"}, "ground_state": {"method": "r²SCAN", "program": "our DFT code", "energy_above_hull_meV_per_atom": 0, "magnetic_order": "ferromagnetic", "kind_of_order_is_decided_in_this_method": false}, "notes_on_the_results": {"notes": ["At Ga1, a coarser mesh of k-points changes the gradient by 64%.", "By Löwdin's projections, Ga1's p orbital along the axis of Vzz holds 0.87 electrons, and the two across it 0.87 each on average; Ga2's p orbital along the axis of Vzz holds 0.90 electrons, and the two across it 0.88 each on average. These counts move charge from anions to cations, so they compare only between sites with like neighbours, and to about 0.03 electron. In our tests an imbalance of under 0.2 electron followed the gradient poorly.", "The gradient at Ni1, Ni2, Ni3, Ni4 and Ni5 is less sure than the known error says. In our repeats of gradients over 0.3 × 10²¹ V/m² that passed our other checks, our DFT code's and VASP's sizes differed by over a quarter at 17 of 48 sites of Ni and 12 of 44 of Ir, against 4% of all others.", "At V, Ni1, Ni2, Ni3, Ni4 and Ni5, a coarser mesh of k-points may change the gradient by up to a quarter, or by 0.04 × 10²¹ V/m² where it is small.", "At Ga1 the asymmetry comes out as 0.00, with Vzz along c, and 69Ga's coupling and highest NQR line as 0.109 and 0.055 MHz. Only Vzz is given as a value, and it shows only that the gradient is near zero, since in a metal so small a one may be mostly the k-mesh's noise.", "The remaining notes are on the crystal's structure and ground state.", "The magnetic order is undecided, since the lowest states are too close to rank with confidence. DFT often gives a metal weak moments that the real one lacks, so this one's may not be real."]}, "run_times": {"this_property": ["Our DFT code, r²SCAN single point with electric field gradients, 2 runs (16 atoms, spin-polarised): 41 s (484 k-points) and 87 s (1,014 k-points) on 16 vCPUs (AMD EPYC).", "Our DFT code, r²SCAN single point (16 atoms, 1,352 k-points, spin-polarised): 1.9 min on 16 vCPUs (AMD EPYC).", "Together these used 64 vCPU-minutes."]}}